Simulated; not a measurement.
{"formula": "Mg2PtAu", "space_group": "P4/mmm", "property": "plasma frequency and Fermi velocity", "method": {"name": "r²SCAN", "program": "The DFT code and BoltzTraP2 26.3.1", "known_error": "In our tests on 28 metals, its plasma frequencies missed the measured ones by 13% in the median and were mostly too high, most of all in the magnets Fe and FeSn, at 1.7 and 2.6 times the measured."}, "notes": ["BoltzTraP2 interpolated the bands from 1243 irreducible k-points. The sums over the Fermi surface are at 300 K, without spin–orbit coupling. The plasma frequency is Drude's, unscreened. All electrons are taken to have one mean free path λ, which isn't calculated. Correlations that make electrons heavier are left out."], "caution": "The crystal's structure or ground state is in some doubt; see the notes after the results.", "values": {"plasma_frequency_eV": 7.31, "rms_fermi_velocity_1e5_m_per_s": 11.5, "resistivity_times_mean_free_path_1e-16_ohm_m2": 11.0, "lowest_plasma_frequency_eV": 5.25, "highest_plasma_frequency_eV": 8.15, "resistivity_times_mean_free_path_along_best_axis_1e-16_ohm_m2": 9.22, "resistivity_times_mean_free_path_along_worst_axis_1e-16_ohm_m2": 18.3}, "structure": {"cell": {"a": 4.64, "c": 3.055}, "sites": [["Mg", "2e", 0, 0.5, 0.5], ["Pt", "1a", 0, 0, 0], ["Au", "1c", 0.5, 0.5, 0]], "relaxed_in": "r²SCAN", "starting_structure": "a calculated one from the Alexandria database"}, "ground_state": {"method": "r²SCAN", "program": "dft", "energy_above_hull_meV_per_atom": 20, "magnetic_order": "none"}, "notes_on_the_results": {"notes": ["The plasma frequency is 8.15 eV in the ab plane and 5.25 along c, with a root mean square of 7.31. On their own k-mesh, these sums have 0.25 states per eV and atom at the Fermi level.", "The resistivity times λ is 9.22 × 10⁻¹⁶ Ω m² in the ab plane and 18.3 along c, with a harmonic mean of 11.0.", "The remaining notes are on the crystal's structure and ground state.", "The crystal's relaxation began in space group Pmm2 with 4 atoms in the primitive cell, and ended within 0.03 Å of the higher symmetry of space group P4/mmm.", "Another structure of this formula, one from Alexandria in space group P4/mmm too but with its atoms arranged differently, lies 8 meV per atom below the crystal."]}, "run_times": {"this_property": ["r²SCAN single point with band energies, 4 runs (4 atoms, 648 k-points): from 20 s (bands at 192 k-points) to 26 s (bands at 320 k-points) on 4 vCPUs (Intel Xeon), summing to 94 s.", "r²SCAN single point with band energies (4 atoms, 648 k-points, bands at 1,243 k-points): 20 s on 16 vCPUs (Intel Xeon).", "BoltzTraP2, band interpolation and Boltzmann transport, 3 runs (4 atoms, 3 bands): from 5 s (192 irreducible k-points) to 10 s (1,243 irreducible k-points) on 4 vCPUs (AMD EPYC), summing to 21 s.", "Together these used 13 vCPU-minutes."]}}